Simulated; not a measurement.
{"formula": "Y4Co3", "space_group": "R-3m", "property": "orbital make-up of the electronic states", "method": {"name": "r²SCAN, with Löwdin's projections of the states", "program": "our DFT code", "known_error": "In our tests on 61 crystals, our DFT code and VASP agreed within 0.05 eV on a centre and 1 point on a share nine times in ten, but another choice of orbitals often changes a share by 10 to 60% of itself, and typically moves a centre by 0.1 eV, or by 0.3 for an early metal's d and 0.7 for a metal's p."}, "notes": ["Our DFT code projects the states on free atoms' orbitals, made orthogonal by Löwdin's method, and our own script averages over energy, so counts and shares are approximate.", "A shell's centre is the mean energy of the middle 80% of its filled states, over all its element's atoms, and its marks are the means around their 10% and 90% points. Its count includes its share of the bonds, so a formally empty shell has one too.", "Energies are from the Fermi level, and states are counted down to −12 eV, or −17 for Y 4d. A shell may have gaps between its marks, so its centre is a mean and needn't be a level. Weight in a distant band can pull a mark far out, and the centre too.", "Densities of states are of both spins, and are converged to about 5%, except beside narrow peaks and in dips. Those at the Fermi level are averaged over about 0.1 eV, so beside a steep edge they take in its tail.", "The rest of the states lies in shells that aren't named, such as most elements' outer s, or in no orbital, as between the atoms. Most metals' empty p shells aren't projected on, so their neighbours' counts and shares take in part of that weight.", "The d shell of Y is wide enough to take in part of the neighbours' states, so its weight in the filled states and at the Fermi level can be too high.", "The remaining notes are on the crystal's structure and ground state.", "r²SCAN puts the magnetic metals Cr, Fe and Co too low in energy beside many of their compounds, so one that has been made can seem unstable, most of all where that element is among its competing phases.", "r²SCAN can give a metal moments that are too large, or that the real one lacks, and can choose the wrong order."], "caution": "The crystal's structure or ground state is in some doubt; see the notes after the results.", "values": {"filled_shells": {"Y 4d": {"electrons_per_atom": 2.2, "centre_eV": -1.51, "lower_mark_eV": -3.1, "upper_mark_eV": -0.4}, "Co 3d": {"electrons_per_atom": 7.9, "centre_eV": -1.62, "lower_mark_eV": -2.6, "upper_mark_eV": -0.7}}, "states_at_the_fermi_level_per_eV_per_atom": 0.3, "mean_states_per_eV_per_atom_in_ranges_from_the_fermi_level": {"−1.5 to 0 eV": 1.58, "−0.3 to 0 eV": 0.49, "0 to 0.3 eV": 0.36, "0 to 1.5 eV": 0.68}, "shares_at_the_fermi_level_percent": {"Y 4d": 45, "Co 3d": 33, "the rest": 22}, "states_at_the_fermi_level_per_eV_per_atom_of_its_element": {"Y 4d": 0.23, "Co 3d": 0.23}}, "structure": {"cell": {"a": 4.764, "c": 23.236}, "sites": [["Y", "6c", 0, 0, 0.1252], ["Y", "6c", 0, 0, 0.376], ["Co", "3a", 0, 0, 0], ["Co", "6c", 0, 0, 0.2525]], "relaxed_in": "r²SCAN", "starting_structure": "a guess, made by putting other elements into a known structure and scaling its cell"}, "ground_state": {"method": "r²SCAN", "program": "our DFT code", "energy_above_hull_meV_per_atom": 95, "magnetic_order": "antiferromagnetic"}, "notes_on_the_results": {"notes": ["Within 1.5 eV of the Fermi level the density of states, per eV and atom and averaged over about 0.1 eV, is highest (2.63) at −1.15 eV. It stays above half of that from −1.38 to −0.48 eV. Within 1.5 eV of the Fermi level it is lowest (0.28) at +0.05 eV.", "The remaining notes are on the crystal's structure and ground state.", "In its magnetic order, a distortion strains the crystal by up to 1.0% and shifts atoms by up to 0.03 Å, which is averaged out in the structure that is given."]}, "run_times": {"this_property": ["Our DFT code, r²SCAN single point with density of states (14 atoms, 200 k-points, 1,134-point k-mesh for the density of states, spin-polarised): 2.2 min on 16 vCPUs (Intel Xeon)."]}}